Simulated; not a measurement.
{"formula": "Ba7ZnBi2O2", "space_group": "I4/mmm", "property": "electric field gradients and quadrupole couplings", "method": {"name": "r²SCAN+rVV10", "program": "dft", "known_error": "In our tests on 74 crystals, none a known magnet or with a U, 83 quadrupole couplings lay typically 10% from the measured ones, but small ones can be far off, and in four salts with nearly degenerate d orbitals Fe's Mössbauer splittings were mostly 1.6 to 3 times too large."}, "notes": ["The gradients are for atoms at rest. Vzz is the tensor's principal value of largest size. A coupling is the size of eQVzz/h, for the isotope's tabulated quadrupole moment Q (Stone, IAEA, INDC(NDS)-0833, 2021, and for Bi arXiv:2503.19488). A site's number counts its element's sites in the structure's order. The gradients are calculated with harder PAW data than usual, which can change the gradients at elements other than Bi by about a tenth.", "Spin–orbit coupling is left out, which can move the gradients at and beside Bi. In our tests it moved some heavy elements' by next to nothing, and Bi's in Bi₂Se₃ by over half.", "At Ba1, Ba2, Ba3, Zn and O, a coarser mesh of k-points may change the gradient by up to a quarter, or by 0.04 × 10²¹ V/m² where it is small.", "The gradients are those of the magnetic state, whose order, uneven filling of the orbitals or slight distortion can give a site a gradient or an asymmetry that the structure's symmetry forbids. Where it makes a site's atoms differ, the largest is given. An NQR line leaves out the hyperfine field of that order, which would split it.", "The remaining notes are on the crystal's structure and ground state.", "r²SCAN+rVV10 can give a metal moments that are too large, or that the real one lacks, and can choose the wrong order."], "caution": "The crystal's structure or ground state is in some doubt; see the notes after the results.", "structure": {"cell": {"a": 5.374, "c": 28.839}, "sites": [["Ba", "2a", 0, 0, 0], ["Ba", "4e", 0, 0, 0.1983], ["Ba", "8g", 0, 0.5, 0.0939], ["Zn", "2b", 0, 0, 0.5], ["Bi", "4e", 0, 0, 0.3215], ["O", "4e", 0, 0, 0.096]], "relaxed_in": "r²SCAN+rVV10", "starting_structure": "a calculated one from the Alexandria database"}, "values": {"sites": {"Ba1": {"Vzz_1e21_V_per_m2": -12.1, "asymmetry": 0.0, "isotope": "137Ba", "quadrupole_coupling_size_MHz": 69.1, "highest_NQR_line_MHz": 34.5}, "Ba2": {"Vzz_1e21_V_per_m2": -5.28, "asymmetry": 0.0, "isotope": "137Ba", "quadrupole_coupling_size_MHz": 30.1, "highest_NQR_line_MHz": 15.1}, "Ba3": {"Vzz_1e21_V_per_m2": -15.8, "asymmetry": 0.12, "isotope": "137Ba", "quadrupole_coupling_size_MHz": 90.2, "highest_NQR_line_MHz": 45.2}, "Zn": {"Vzz_1e21_V_per_m2": 1.94, "asymmetry": 0.0, "isotope": "67Zn", "quadrupole_coupling_size_MHz": 5.72, "highest_NQR_line_MHz": 1.71}, "Bi": {"Vzz_1e21_V_per_m2": -11.3, "asymmetry": 0.0, "Vzz_axis": "along c (towards a neighbouring Ba)", "isotope": "209Bi", "quadrupole_coupling_size_MHz": 116, "highest_NQR_line_MHz": 19.3}, "O": {"Vzz_1e21_V_per_m2": 2.14, "asymmetry": 0.0, "isotope": "17O", "quadrupole_coupling_size_MHz": 1.32, "highest_NQR_line_MHz": 0.397}}}, "ground_state": {"method": "r²SCAN+rVV10", "program": "dft", "energy_above_hull_meV_per_atom": 37, "magnetic_order": "ferromagnetic", "kind_of_order_is_decided_in_this_method": false}, "notes_on_the_results": {"notes": ["By Löwdin's projections, Bi's p orbital along the axis of Vzz holds 1.33 electrons, and the two across it 1.30 each on average. These counts move charge from anions to cations, so they compare only between sites with like neighbours, and to about 0.03 electron. In our tests an imbalance of under 0.2 electron followed the gradient poorly.", "The remaining notes are on the crystal's structure and ground state.", "The magnetic order is undecided, since the lowest states are too close to rank with confidence.", "The ground state's bands, in r²SCAN+rVV10, touch or overlap only slightly, and that functional can close a real gap."]}, "run_times": {"this_property": ["r²SCAN+rVV10 single point with electric field gradients, 2 runs (12 atoms, spin-polarised, 800 eV cutoff): 2.0 min (243 k-points) and 3.8 min (576 k-points) on 16 vCPUs (AMD EPYC).", "r²SCAN+rVV10 single point (12 atoms, 256 k-points, spin-polarised): 48 s on 16 vCPUs (AMD EPYC).", "Together these used 1.8 vCPU-hours."]}}